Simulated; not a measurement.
{"formula": "Ba2NiZn6", "space_group": "P-3m1", "property": "optical response and colour of a metal", "method": {"name": "r²SCAN", "program": "dft", "known_error": "In our tests on 21 metals, its reflectance near 633 nm missed the measured one by 4 percentage points in the median, but by 19 to 28 in copper, TiN and AuAl₂, and in an earlier test by 38 in VN."}, "notes": ["The spectrum is that of independent particles, without local fields or spin–orbit coupling. The free electrons' damping isn't calculated, but taken as 0.1 eV. The transitions between bands are smeared by 0.1 eV, and their lifetimes, which would smooth peaks and dips, are left out.", "A reflectance is a flat surface's at normal incidence, and the colour is that of its mirror reflection in daylight. They and ε are means over polarisations. The film is free-standing and has that mean ε, and the sunlight is AM1.5G. The sphere is far smaller than the wavelength, and a value for a range is a mean over photon energy.", "The lowest plasmon is taken as the first energy at which ε₁ rises through zero with an ε₂ under 2, or under 5 if that zero is sharp. The strongest peak of energy loss can lie far higher. Over 8 eV ε₁ often grazes zero, so the plasmon can be many eV wide, and another zero could have counted. Its energy hasn't been tested against measurement."], "structure": {"cell": {"a": 6.618, "c": 5.574}, "sites": [["Ba", "2d", "1/3", "2/3", 0.1823], ["Ni", "1a", 0, 0, 0], ["Zn", "6i", 0.1422, 0.8578, 0.6826]], "relaxed_in": "r²SCAN", "starting_structure": "a calculated one from the Alexandria database"}, "values": {"unscreened_plasma_energy_of_free_electrons_eV": 4.03, "least_unscreened_plasma_energy_over_polarisations_eV": 3.58, "polarisation_of_plasmon_and_onset": "along c", "lowest_plasmon_eV": 10.09, "interband_onset_eV": null, "reflectance_percent": {"450 nm": 57, "550 nm": 55, "633 nm": 59, "650 nm": 60}, "permittivity_at_633_nm": {"ε1": -6.8, "ε2": 13}, "interband_ε2": {"0.5 eV": 74, "0.75 eV": 57, "1 eV": 25, "1.25 eV": 23, "1.5 eV": 18, "2 eV": 12, "3 eV": 8.0, "5 eV": 4.3}, "plasmonic_quality_−ε1/ε2_at_633_nm": 0.53, "colour_CIELAB": {"L*": 80, "a*": 3, "b*": 1, "C*": 3}, "sunlight_absorbed_by_an_opaque_piece_percent": 36, "daylight_through_a_10_nm_film_percent": 35, "width_of_hyperbolic_range_eV": 0.0, "absorption_of_a_small_sphere_in_water_um2_per_um3": {"400 to 700 nm": 24, "700 to 1350 nm": 6.1}, "mean_interband_ε2_from_800_to_2500_nm": 37}, "ground_state": {"method": "r²SCAN", "program": "dft", "energy_above_hull_meV_per_atom": 136, "magnetic_order": "none"}, "notes_on_the_results": {"notes": ["The free electrons' plasma energy is 4.03 eV (3.6 across c and 4.8 along c). The plasmon is given for light polarised along c, where the crystal conducts best. With the transitions between bands, the lowest plasmon lies at 10.09 eV, where that polarisation's ε₁ rises through zero and ε₂, with the free electrons' part, is 0.63.", "For light polarised along c, the ε₂ of the transitions between bands is already over 1 at 0.3 eV, the lowest energy that is looked at, so no onset is given. A clear window, in which it stays under 1 just above the plasmon, is looked for only where the plasmon lies under 5 eV.", "At 633 nm, by axis, ε is −3.0 + 13i across c and −14 + 12i along c. Depending on the polarisation, it reflects 52% across c and 73% along c, a contrast of 22 points by the unrounded values.", "The absorption of a small sphere of it in water has no strong, clear peak between 0.5 and 5 eV, but rises to 102 μm² per μm³ by 5 eV. The sphere's plasmon needs ε₁ near −3.5 and a small ε₂."]}, "run_times": {"this_property": ["r²SCAN single point with independent-particle optics (9 atoms, 384 k-points, 132 bands, k·p interpolation between the k-points): 2.0 min on 4 vCPUs (Intel Xeon)."]}}